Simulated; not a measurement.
{"formula": "CoNi2Ir", "space_group": "P2/m", "property": "optical response and colour of a metal", "method": {"name": "r²SCAN", "program": "dft", "known_error": "In our tests on 21 metals, its reflectance near 633 nm missed the measured one by 4 percentage points in the median, but by 19 to 28 in copper, TiN and AuAl₂, and in an earlier test by 38 in VN."}, "notes": ["The spectrum is that of independent particles, without local fields or spin–orbit coupling. The free electrons' damping isn't calculated, but taken as 0.1 eV. The transitions between bands are smeared by 0.1 eV, and their lifetimes, which would smooth peaks and dips, are left out.", "A reflectance is a flat surface's at normal incidence, and the colour is that of its mirror reflection in daylight. They and ε are means over polarisations. The film is free-standing and has that mean ε, and the sunlight is AM1.5G. The sphere is far smaller than the wavelength, and a value for a range is a mean over photon energy.", "These are the figures of the magnetic order that is given, and can change much with that order. The plasma energy and colour can be far off if the moments are false.", "The lowest plasmon is taken as the first energy at which ε₁ rises through zero with an ε₂ under 2, or under 5 if that zero is sharp. The strongest peak of energy loss can lie far higher. Over 8 eV ε₁ often grazes zero, so the plasmon can be many eV wide, and another zero could have counted. Its energy hasn't been tested against measurement.", "The remaining notes are on the crystal's structure and ground state.", "r²SCAN puts the magnetic metals Cr, Fe and Co too low in energy beside many of their compounds, so one that has been made can seem unstable, most of all where that element is among its competing phases.", "r²SCAN can give a metal moments that are too large, or that the real one lacks, and can choose the wrong order."], "structure": {"cell": {"a": 4.371, "b": 2.581, "c": 4.383, "beta": 108.24}, "sites": [["Co", "1a", 0, 0, 0], ["Ni", "1f", 0, 0.5, 0.5], ["Ni", "1g", 0.5, 0, 0.5], ["Ir", "1e", 0.5, 0.5, 0]], "relaxed_in": "r²SCAN", "starting_structure": "a calculated one from the Alexandria database"}, "values": {"unscreened_plasma_energy_of_free_electrons_eV": 6.28, "least_unscreened_plasma_energy_over_polarisations_eV": 5.47, "polarisation_of_plasmon_and_onset": "in the direction in which the crystal conducts best", "lowest_plasmon_eV": 16.49, "interband_onset_eV": null, "reflectance_percent": {"450 nm": 67, "550 nm": 66, "633 nm": 69, "650 nm": 69}, "permittivity_at_633_nm": {"ε1": -13, "ε2": 28}, "interband_ε2": {"0.5 eV": 94, "0.75 eV": 64, "1 eV": 56, "1.25 eV": 45, "1.5 eV": 36, "2 eV": 27, "3 eV": 16, "5 eV": 5.3}, "plasmonic_quality_−ε1/ε2_at_633_nm": 0.48, "colour_CIELAB": {"L*": 85, "a*": 2, "b*": 0, "C*": 2}, "sunlight_absorbed_by_an_opaque_piece_percent": 27, "daylight_through_a_10_nm_film_percent": 15, "width_of_hyperbolic_range_eV": 0.0, "absorption_of_a_small_sphere_in_water_um2_per_um3": {"400 to 700 nm": 10, "700 to 1350 nm": 2.9}, "mean_interband_ε2_from_800_to_2500_nm": 56}, "ground_state": {"method": "r²SCAN", "program": "dft", "energy_above_hull_meV_per_atom": 43, "magnetic_order": "ferromagnetic"}, "notes_on_the_results": {"notes": ["The free electrons' plasma energy is 6.28 eV (7.2 along b, 6.0 at 16° from a and 5.5 at 35° from c). The plasmon is given for light polarised in the direction in which the crystal conducts best. That polarisation's ε₁ first rises through zero at 10.98 eV, but with an ε₂ of 2.5 that is too damped to count as a plasmon. With such a loss a zero counts only if its width is under a fifth of its energy, and this one's width is more than that energy. The lowest zero that is sharp, or has little loss, is the plasmon at 16.49 eV.", "For light polarised in the direction in which the crystal conducts best, the ε₂ of the transitions between bands is already over 1 at 0.3 eV, the lowest energy that is looked at, so no onset is given. A clear window, in which it stays under 1 just above the plasmon, is looked for only where the plasmon lies under 5 eV.", "At 633 nm, depending on the polarisation, the reflectance runs from 68 to 70%, a contrast of 2 points.", "The absorption of a small sphere of it in water has no strong, clear peak between 0.5 and 5 eV, but rises to 100 μm² per μm³ by 5 eV. The sphere's plasmon needs ε₁ near −3.5 and a small ε₂."]}, "run_times": {"this_property": ["r²SCAN single point with independent-particle optics (4 atoms, 4,290 k-points, 2,145-point k-mesh for the optics, 75 bands, k·p interpolation between the k-points, spin-polarised): 95 s on 16 vCPUs (AMD EPYC)."]}}